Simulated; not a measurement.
{"formula": "ZnV2O6", "space_group": "Pbcn", "property": "point defect", "of": {"defect": "interstitial O"}, "method": {"name": "HSE06 supercell at one k-point, with the atoms held where r²SCAN left them after a search in PBEsol, and corrected for its size", "program": "VASP 6.6.1, with our DFT code for the band gap and the permittivities, and pydefect 0.10.1 for the correction", "known_error": "This sort of defect wasn't checked systematically, but donors' levels deeper than 0.1 eV were 0.3 eV from measured ones on average, and anion vacancies' 0.5 eV."}, "notes": ["Charges from +4 to −2 were calculated, in a supercell of 144 atoms whose images lie 11.1 Å apart. There, at one mean-value k-point, away from Γ, VASP relaxed 23 defect structures with PBEsol, and then, with r²SCAN, the best at each charge that the defect held. A relaxation stops, often at its first step in the second functional, once it is predicted to gain under 4 meV more in the first or 8 meV in the second, and that gain is counted. One that runs out of steps may have up to 50 meV left. The size correction (after Kumagai and Oba) uses a static permittivity of 22 to 34 by axis.", "Each charge's spin was chosen at a k-point that splits degenerate levels, and in PBEsol unless another came close there, so a higher one may be the true one. Only its likeliest places were calculated, so a lower one may have been missed. Only the nearest neighbours are listed, so longer bonds may be left out.", "The remaining notes are on the crystal's structure and ground state.", "In our tests on thirteen oxides of pentavalent V, the gap in r²SCAN was from 13% narrower than the measured one to 30% wider, and more often wider."], "caution": "Some of these results are doubtful; see the notes after them.", "values": {"host_band_gap_eV": 3.51, "stable_charges": null, "transition_levels": [{"charges": "+4/+2", "above_valence_band_eV": 0.63, "below_conduction_band_eV": 2.88}, {"charges": "+2/+1", "above_valence_band_eV": 1.37, "below_conduction_band_eV": 2.14}, {"charges": "+1/0", "above_valence_band_eV": 1.59, "below_conduction_band_eV": 1.92}, {"charges": "0/-1", "above_valence_band_eV": null, "below_conduction_band_eV": null}, {"charges": "-1/-2", "above_valence_band_eV": null, "below_conduction_band_eV": null}]}, "structure": {"cell": {"a": 13.515, "b": 5.589, "c": 4.778}, "sites": [["Zn", "4c", 0, 0.188, 0.25], ["V", "8d", 0.1627, 0.3158, 0.7464], ["O", "8d", 0.0837, 0.1247, 0.5988], ["O", "8d", 0.0984, 0.3997, 0.0516], ["O", "8d", 0.2467, 0.3644, 0.4046]], "relaxed_in": "r²SCAN", "starting_structure": "a calculated one from the Materials Cloud three-dimensional crystals database, as copied in the data set Massive Atomic Diversity"}, "ground_state": {"method": "r²SCAN", "program": "our DFT code", "energy_above_hull_meV_per_atom": 11, "magnetic_order": "none"}, "notes_on_the_results": {"notes": ["VASP then ran HSE06 on eight of the defect's structures and on the perfect cell, with the atoms held. Those are the states that were stable in r²SCAN or might become so, and the hybrid hasn't tested any other charge. The valence-band top is the perfect cell's highest level, moved by r²SCAN's step from its k-point to the true top, and the gap of 3.5 eV is HSE06's by our DFT code.", "The study in r²SCAN has these doubts. At a charge of −1, but for the move of the conduction-band bottom to HSE06's, electrons are bound hardly more deeply than in the perfect crystal, if at all, and may lie on the host. So that charge isn't counted. Whether a charge more negative than 0 is stable isn't known, since that turns on an energy that this method can't give. The hybrid ran only on its structures, so a level beside a charge of −1 isn't settled here either.", "As the Fermi level rises through the gap, the defect's charge seems to go from +4 to +2, then +1, then 0, then −1, then −2. (+4/+2) lies 0.63 eV above the valence-band top and 2.88 eV below the conduction-band bottom. It takes more than one electron at once (negative U), and there the charge +3 lies 0.29 eV higher. (+2/+1) lies 1.37 eV above the valence-band top and 2.14 eV below the conduction-band bottom. (+1/0) lies 1.59 eV above the valence-band top and 1.92 eV below the conduction-band bottom. (0/−1) isn't settled, and came out 2.32 eV above the valence-band top and 1.19 eV below the conduction-band bottom. (−1/−2) isn't settled, and came out 3.50 eV above the valence-band top and 0.01 eV below the conduction-band bottom.", "Counting from the valence-band top, the study from r²SCAN's energies, in the same gap, has (+4/+2) at 0.59 eV; (+2/+1) at 1.06 eV; (+1/0) at 1.58 eV; (0/−1) at 2.68 eV; (−1/−2) at 2.85 eV. Not all of that study's levels are settled.", "At a charge of −2, it has 3 V at 1.91 to 2.07 Å and 3 O at 2.11 Å, and 2 O atoms have moved 0.7 Å away from it. At a charge of −1, with one unpaired electron and 76% of the atoms' spin on one V, it has 1 O at 1.42 Å. At a charge of 0, it has 1 O at 1.43 Å, and one O atom has moved 0.7 Å away from it. At a charge of +1, with one unpaired electron and 77% of the atoms' spin on two O, it has 1 O at 1.30 Å, and one O atom has moved 0.7 Å away from it. At a charge of +2, it has 2 O at 1.40 to 1.51 Å.", "At a charge of 0, HSE06 leaves a force of 1.8 eV/Å, net of any in the perfect cell, on an atom, so that state might gain up to some tenths of an eV by relaxing.", "That near the conduction-band bottom, and at so high a charge, (−1/−2) may not lie in the gap at all, given the error of the correction for the cell's size.", "The charge +1 is stable by only 0.11 eV, which is within this method's error, so it may not be stable at all. In such a compound of V, HSE06's gap may be too wide as well as too narrow, and the levels' depths err with it.", "The remaining notes are on the crystal's structure and ground state.", "Another structure of this formula, one from the Materials Project in space group C2/m, lies 6 meV per atom below the crystal."]}, "run_times": {"this_property": ["Our DFT code, r²SCAN single point (36 atoms, 24 k-points): 17 s on 4 vCPUs (AMD EPYC).", "Our DFT code, HSE06 single point with band energies (36 atoms, 24 k-points, bands at 6 k-points): 4.4 min on 16 vCPUs (AMD EPYC).", "Our DFT code, r²SCAN single point with band energies (36 atoms, 64 k-points, bands at 4 k-points): 8 s on 16 vCPUs (AMD EPYC).", "Our DFT code, r²SCAN DFPT Γ-point phonons, permittivity and Born charges with their ground state (36 atoms, 40 k-points, further k-points of its own for the field's response): 1.8 min on 16 vCPUs (AMD EPYC).", "pydefect, finite-size charge corrections, 40 runs: 2 to 7 s each on 4 vCPUs, summing to 2.1 min.", "Its runs, timed or not, include those on the perfect crystal, and the semilocal search for the defect's structures."]}}